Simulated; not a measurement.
{"formula": "Y3HfGa12", "space_group": "P4/mmm", "property": "relaxed structure and formation energy", "method": {"name": "r²SCAN", "program": "dft", "known_error": "On alloys and other crystals with few anions or none in our tests, it missed measured formation enthalpies by 0.05 eV per atom and volumes by 1.5% on average. Its competing phases and elements may have used any of our builds. Put on one zero, their energies agreed within 0.13 meV per atom in nine of ten, but about one magnetic run in fifty ended in another state."}, "notes": ["A learned potential took the relaxation's first steps, and DFT finished it. No distortion of lower symmetry was looked for, except any that an order of spins or orbitals brings, so the crystal may be unstable against one.", "The values with spin–orbit coupling rest on a further run, with no atom moved. All the others leave it out.", "The hull is built from a list of measured and predicted phases of these elements, in the same method. Most of those were relaxed by a learned potential and then loosely by DFT, which in a few left the potential's cell as it was.", "In our tests the cohesive energies of 22 transition metals missed by 0.4 eV per atom on average, and a compound carries its elements' errors in proportion.", "The states at the Fermi level are averaged over about 0.1 eV.", "A label such as Y1 counts that element's sites, in the structure's order.", "The formation energy is relative to hcp Y (ferromagnetic in r²SCAN, unlike the real metal; the moments lower that metal by about 40 meV per Y atom), hcp Hf and α-Ga.", "Our list of phases has no other structure of this formula, so none was compared."], "structure": {"cell": {"a": 4.2, "c": 16.803}, "sites": [["Y", "1a", 0, 0, 0], ["Y", "2g", 0, 0, 0.2565], ["Hf", "1b", 0, 0, 0.5], ["Ga", "1c", 0.5, 0.5, 0], ["Ga", "1d", 0.5, 0.5, 0.5], ["Ga", "2h", 0.5, 0.5, 0.2512], ["Ga", "4i", 0, 0.5, 0.1277], ["Ga", "4i", 0, 0.5, 0.3823]], "relaxed_in": "r²SCAN", "before_relaxation": {"source": "a calculated one from the Alexandria database", "space_group": "P4/mmm", "cell": {"a": 4.228, "c": 17.023}, "sites": [["Y", "1a", 0, 0, 0], ["Y", "2g", 0, 0, 0.2563], ["Hf", "1b", 0, 0, 0.5], ["Ga", "1c", 0.5, 0.5, 0], ["Ga", "1d", 0.5, 0.5, 0.5], ["Ga", "2h", 0.5, 0.5, 0.2507], ["Ga", "4i", 0, 0.5, 0.1274], ["Ga", "4i", 0, 0.5, 0.3816]]}}, "values": {"formation_energy_eV_per_atom": -0.497, "energy_above_hull_meV_per_atom": 48, "cohesive_energy_eV_per_atom": 3.8, "band_gap_eV": 0.0, "states_at_fermi_level_per_eV_per_atom": 0.36, "unenhanced_sommerfeld_coefficient_mJ_per_K2_per_mol_of_atoms": 0.85, "density_g_per_cm3": 7.18, "volume_Å3_per_atom": 18.52, "magnetic_order": "none", "formation_energy_with_spin_orbit_eV_per_atom": -0.496, "band_gap_with_spin_orbit_eV": 0.0, "states_at_fermi_level_with_spin_orbit_per_eV_per_atom": 0.36, "dimensions_of_bonding": 3, "is_polar": false, "nearest_neighbours_Å": {"Ga–Ga": 2.88, "Hf–Ga": 2.88, "Y–Ga": 2.97}, "neighbours": {"Y1 and Y2": "12 Ga at 2.97 to 3.02 Å [cuboctahedron]", "Hf": "12 Ga (8 at 2.88 and 4 at 2.97 Å) [cuboctahedron]", "Ga1 and Ga3": "4 Y at 2.97 Å and 8 Ga at 2.95 to 3.04 Å [cuboctahedron]", "Ga2": "8 Ga at 2.88 Å and 4 Hf at 2.97 Å [cuboctahedron]", "Ga4": "8 Ga (2 at 2.95, 4 at 2.97 and 2 at 3.00 Å) and 4 Y (2 at 3.00 and 2 at 3.02 Å) [cuboctahedron]", "Ga5": "2 Hf at 2.88 Å, 8 Ga (2 at 2.88, 4 at 2.97 and 2 at 3.04 Å) and 2 Y at 2.98 Å [cuboctahedron]"}, "lowest_mixture_of_other_formulas": [{"formula": "Y3Ga8", "space_group": "C2/m", "share_of_atoms": 0.619, "formation_energy_eV_per_atom": -0.64, "structure_is_by_analogy": true}, {"formula": "HfGa3", "space_group": "I4/mmm", "share_of_atoms": 0.25, "formation_energy_eV_per_atom": -0.412, "structure_is_from": "the Materials Project"}, {"formula": "YGa6", "space_group": "P4/nbm", "share_of_atoms": 0.131, "formation_energy_eV_per_atom": -0.345, "structure_is_from": "the Materials Project"}], "energy_above_that_mixture_meV_per_atom": 48}, "notes_on_the_results": {"notes": ["The relaxed crystal is itself among the listed phases, one from Alexandria.", "No moments survive from a start with parallel spins."]}, "run_times": {"relaxation_and_ground_state": ["The learned potential PET-MAD, first guess at the structure, which DFT may not use (16 atoms): 13 s on 4 vCPUs (AMD EPYC).", "r²SCAN single point, 3 runs (16 atoms): from 9 s (144 k-points, light settings) to 15 s (144 k-points, spin-polarised, light settings) on 4 vCPUs (AMD EPYC), summing to 35 s.", "r²SCAN single point (16 atoms, 726 k-points): 15 s on 16 vCPUs (AMD EPYC).", "r²SCAN relaxation, 2 runs (16 atoms, 5 steps): 14 s (243 k-points) and 32 s (726 k-points) on 16 vCPUs (AMD EPYC).", "r²SCAN single point with band energies (16 atoms, 196 k-points, bands at 100 k-points): 17 s on 16 vCPUs (AMD EPYC).", "r²SCAN single point with density of states (16 atoms, 98 k-points, 784-point k-mesh for the density of states): 16 s on 16 vCPUs (AMD EPYC).", "r²SCAN+SOC single point with density of states (16 atoms, 98 k-points, 784-point k-mesh for the density of states): 51 s on 16 vCPUs (AMD EPYC).", "Together these used 42 vCPU-minutes."]}}